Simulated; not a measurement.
{"formula": "Ca2Au6Si3", "space_group": "P-62m", "property": "optical response and colour of a metal", "method": {"name": "r²SCAN", "program": "dft", "known_error": "In our tests on 21 metals, its reflectance near 633 nm missed the measured one by 4 percentage points in the median, but by 19 to 28 in copper, TiN and AuAl₂, and in an earlier test by 38 in VN."}, "notes": ["The spectrum is that of independent particles, without local fields or spin–orbit coupling. The free electrons' damping isn't calculated, but taken as 0.1 eV. The transitions between bands are smeared by 0.1 eV, and their lifetimes, which would smooth peaks and dips, are left out.", "A reflectance is a flat surface's at normal incidence, and the colour is that of its mirror reflection in daylight. They and ε are means over polarisations. The film is free-standing and has that mean ε, and the sunlight is AM1.5G. The sphere is far smaller than the wavelength, and a value for a range is a mean over photon energy. The dip is the lowest clear local minimum from 390 to 750 nm, and its place is only rough.", "r²SCAN puts the filled d bands of Au too high, so any transitions from them begin too low, in a true metal by some tenths of an eV.", "The lowest plasmon is taken as the first energy at which ε₁ rises through zero with an ε₂ under 2, or under 5 if that zero is sharp. The strongest peak of energy loss can lie far higher. Over 8 eV ε₁ often grazes zero, so the plasmon can be many eV wide, and another zero could have counted. Its energy hasn't been tested against measurement."], "structure": {"cell": {"a": 7.57, "c": 4.368}, "sites": [["Ca", "2c", "1/3", "2/3", 0], ["Au", "3f", 0.2169, 0, 0], ["Au", "3g", 0.6752, 0, 0.5], ["Si", "3g", 0.3567, 0, 0.5]], "relaxed_in": "r²SCAN", "starting_structure": "a calculated one from the Alexandria database"}, "values": {"unscreened_plasma_energy_of_free_electrons_eV": 4.32, "least_unscreened_plasma_energy_over_polarisations_eV": 3.47, "polarisation_of_plasmon_and_onset": "along c", "lowest_plasmon_eV": 11.72, "interband_onset_eV": null, "reflectance_percent": {"450 nm": 52, "550 nm": 57, "633 nm": 64, "650 nm": 64}, "permittivity_at_633_nm": {"ε1": -7.3, "ε2": 20}, "dip_in_reflectance": {"wavelength_nm": 400, "reflectance_percent": 35}, "interband_ε2": {"0.5 eV": 47, "0.75 eV": 41, "1 eV": 39, "1.25 eV": 28, "1.5 eV": 20, "2 eV": 19, "3 eV": 6.6, "5 eV": 6.5}, "plasmonic_quality_−ε1/ε2_at_633_nm": 0.36, "colour_CIELAB": {"L*": 81, "a*": 0, "b*": 8, "C*": 8}, "sunlight_absorbed_by_an_opaque_piece_percent": 37, "daylight_through_a_10_nm_film_percent": 28, "width_of_hyperbolic_range_eV": 0.0, "absorption_of_a_small_sphere_in_water_um2_per_um3": {"400 to 700 nm": 24, "700 to 1350 nm": 4.6}, "mean_interband_ε2_from_800_to_2500_nm": 35}, "ground_state": {"method": "r²SCAN", "program": "dft", "energy_above_hull_meV_per_atom": 0, "magnetic_order": "none"}, "notes_on_the_results": {"notes": ["The free electrons' plasma energy is 4.32 eV (3.5 across c and 5.6 along c). The plasmon is given for light polarised along c, where the crystal conducts best. That polarisation's ε₁ first rises through zero at 2.91 eV, but with an ε₂ of 5.8 that is too damped to count as a plasmon. The lowest zero that is sharp, or has little loss, is the plasmon at 11.72 eV.", "Up to 8 eV, the mean ε₂ of the transitions between bands has a local peak of 10 at 3.4 eV. For light polarised along c, the ε₂ of the transitions between bands is already over 1 at 0.3 eV, the lowest energy that is looked at, so no onset is given. A clear window, in which it stays under 1 just above the plasmon, is looked for only where the plasmon lies under 5 eV.", "Between 0.5 and 5 eV, a small sphere of it in water absorbs with its most prominent peak at 2.87 eV, where its cross-section for each volume is 42 μm² per μm³ and ε is −0.86 + 6.0i for the polarisation that absorbs most. By 5 eV that cross-section has risen further, to 71. The sphere's plasmon needs ε₁ near −3.5 and a small ε₂.", "From 1.51 eV to 1.75 eV, ε₁ is negative for one polarisation and positive for another, and that is the widest of several such stretches. But to count as hyperbolic it has to be larger in size than ε₂ in both, and no such range is 0.05 eV wide. Within that stretch it comes nearest at 1.64 eV, where ε is 2.1 + 26i across c and −17 + 9.3i along c."]}, "run_times": {"this_property": ["r²SCAN single point with independent-particle optics (11 atoms, 360 k-points, 148 bands, k·p interpolation between the k-points): 1.8 min on 4 vCPUs (AMD EPYC)."]}}